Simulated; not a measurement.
{"formula": "Cu2InGaS4", "space_group": "I-4", "property": "self-trapping of a carrier as a small polaron", "of": {"carrier": "electron"}, "method": {"name": "r²SCAN supercell at one k-point, searched from several distortions in PBEsol, with the carrier's self-interaction avoided by taking its energy from an orbital of the distorted, neutral cell and its forces from a run with a twentieth of it, and corrected for the cell's size", "program": "VASP 6.6.1, with our DFT code for the permittivities, and pydefect 0.10.1 for the correction", "known_error": "In 34 cases in oxides and halides, of which only three were free holes, it agreed with measurement on whether a carrier traps itself."}, "notes": ["The supercell has 48 atoms, and its images lie 10.1 Å apart. In that cell, at one mean-value k-point, away from Γ, VASP relaxed one starting distortion with PBEsol, and then with r²SCAN the lowest that stayed localised. In r²SCAN, at that k-point, the undistorted cell's lowest empty orbital is 55% on S, 23% on In, 14% on Cu and 7% on Ga, counting only what lies within spheres about the atoms, which would miss much of it if it is s-like. The electron's level is the energy of the lowest empty orbital of the distorted, neutral cell.", "A starting distortion around a single atom was calculated for In, and for no other element.", "The remaining notes are on the crystal's structure and ground state.", "r²SCAN puts Cu's and Ag's filled d levels too high, so such a compound's gap is typically 0.6 to 1.1 eV too narrow, and can close."], "values": {"trapping_energy_eV": 0.0}, "structure": {"cell": {"a": 5.416, "c": 10.839}, "sites": [["Cu", "2a", 0, 0, 0], ["Cu", "2c", 0, 0.5, 0.25], ["In", "2b", 0, 0, 0.5], ["Ga", "2d", 0, 0.5, 0.75], ["S", "8g", 0.2342, 0.2363, 0.8685]], "relaxed_in": "r²SCAN", "starting_structure": "a calculated one from the Open Quantum Materials Database"}, "ground_state": {"method": "r²SCAN", "program": "our DFT code", "energy_above_hull_meV_per_atom": 4, "magnetic_order": "none"}, "notes_on_the_results": {"notes": ["A localised electron is only metastable, and costs 0.81 eV more than a free one at the conduction-band bottom. So the trapping energy is given as 0. Its level lies 0.33 eV above that edge, and the distortion costs 0.48 eV.", "34% of its orbital is on one In, with 42% in all on four S nearby. The In's 4 bonds to S, of 2.48 Å, lengthen by 0.14 Å.", "These energies already include pydefect's correction for the cell's small size, mostly for the ions' polarisation beyond it. It lowers the electron's energy by 0.07 eV and deepens its level by 0.13 eV, but those parts depend on the supercell, and only the totals belong to the crystal. The correction uses a high-frequency permittivity of 7.8 to 7.9 by axis, and a static permittivity of 10.3 to 10.9 by axis."]}, "run_times": {"this_property": ["Our DFT code, r²SCAN single point (8 atoms, 75 k-points): 11 s on 4 vCPUs (AMD EPYC).", "Our DFT code, r²SCAN DFPT Γ-point phonons, permittivity and Born charges with their ground state (8 atoms, 245 k-points, further k-points of its own for the field's response): 67 s on 16 vCPUs (AMD EPYC).", "pydefect, finite-size charge corrections, 2 runs: 3 to 4 s each on 4 vCPUs (AMD EPYC)."]}}